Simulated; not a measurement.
{"formula": "Sb2Se3", "space_group": "R-3m", "property": "Seebeck coefficient against doping and temperature", "of": {"carriers": "electrons"}, "method": {"name": "Boltzmann equation at a constant relaxation time, on HSE06's bands with spin–orbit coupling, as our own script fitted them to its levels and r²SCAN's", "program": "The DFT code and BoltzTraP2 26.3.1", "known_error": "In our tests on five undoped semimetals at 300 K, it had the wrong sign in two, and missed the measured coefficients by 8 to 79 μV/K, while it gave another, Fe₂VAl, a false gap of about 1 eV. In later tests with the DFT code on ScAs and WSi₂, whose bands overlap by over 1 eV, it had the right signs, and missed their small coefficients by up to 7 μV/K. In our tests on 16 doped crystals with gaps under 1 eV in r²SCAN, it missed 66 measured coefficients by 20 μV/K in the median, and nine in ten by under 70. Our checks add no k-points between the lines that a note describes, so a value can occasionally be off by several times what they show, above all where many bands cross near an edge, as in a supercell."}, "notes": ["Each mass is that of one parabolic band with as many electrons and the same conductivity or Seebeck coefficient. Those are of the electrons alone, and count the undoped crystal's own among them.", "The values without an axis are for grains of all orientations side by side.", "While one sign of carrier conducts, the coefficient depends on how the relaxation time changes with energy, and not on its length. The second set of values has scattering in proportion to the density of states, which in doped crystals missed measurements by more, nearly always falling short, and sometimes had the wrong sign.", "Doping only moves the Fermi level in the static crystal's bands, which is crude at 10²¹ per cm³. Phonon drag and polarons are left out, and whether the crystal can be so doped or so heated isn't calculated.", "The remaining notes are on the crystal's structure and ground state.", "With spin–orbit coupling a gap in r²SCAN+rVV10 is usually too narrow, so it needn't be nearer the real one than the gap without."], "caution": "Some of these results are doubtful; see the notes after them.", "structure": {"cell": {"a": 4.03, "c": 28.992}, "sites": [["Sb", "6c", 0, 0, 0.3981], ["Se", "3a", 0, 0, 0], ["Se", "6c", 0, 0, 0.2153]], "relaxed_in": "r²SCAN+rVV10", "starting_structure": "a calculated one from the Open Quantum Materials Database"}, "values": {"net_doping_per_cm3": [1e+18, 1e+19, 1e+20, 1e+21], "seebeck_coefficient_microvolt_per_K": {"300 K": [-227, -94, -46, null], "600 K": [-172, -178, -91, null], "900 K": [-32, -181, -140, null]}, "seebeck_coefficient_with_scattering_by_density_of_states_microvolt_per_K": {"300 K": [-157, -32, 5, null], "600 K": [-158, -83, -5, null], "900 K": [-103, -107, -23, null]}, "seebeck_coefficient_by_axis_microvolt_per_K": {"a": {"300 K": [-232, -98, -48, null], "600 K": [-198, -184, -93, null], "900 K": [-69, -197, -139, null]}, "c": {"300 K": [-206, -72, -19, null], "600 K": [-47, -135, -63, null], "900 K": [145, -69, -149, null]}}, "conductivity_over_relaxation_time_1e18_per_ohm_m_s": {"300 K": [0.21, 1.6, 10, null], "600 K": [0.29, 1.5, 9.6, null], "900 K": [0.95, 1.5, 9.1, null]}, "conductivity_over_relaxation_time_by_axis_1e18_per_ohm_m_s": {"a": {"300 K": [0.26, 2.1, 14, null], "600 K": [0.36, 1.9, 13, null], "900 K": [1.2, 2.0, 13, null]}, "c": {"300 K": [0.11, 0.71, 2.3, null], "600 K": [0.15, 0.56, 2.1, null], "900 K": [0.5, 0.57, 2.2, null]}}, "undoped_seebeck_coefficient_microvolt_per_K": {"300 K": -82, "600 K": -33, "900 K": 1}, "undoped_seebeck_coefficient_with_scattering_by_density_of_states_microvolt_per_K": {"300 K": -165, "600 K": -114, "900 K": -97}, "undoped_seebeck_coefficient_by_axis_microvolt_per_K": {"a": {"300 K": -135, "600 K": -71, "900 K": -38}, "c": {"300 K": 78, "600 K": 113, "900 K": 176}}, "undoped_conductivity_over_relaxation_time_1e18_per_ohm_m_s": {"300 K": 0.012, "600 K": 0.23, "900 K": 0.93}, "undoped_conductivity_over_relaxation_time_by_axis_1e18_per_ohm_m_s": {"a": {"300 K": 0.014, "600 K": 0.27, "900 K": 1.1}, "c": {"300 K": 0.0092, "600 K": 0.14, "900 K": 0.51}}, "undoped_carriers_of_each_sign_per_cm3": {"300 K": 3.3e+16, "600 K": 8.3e+17, "900 K": 4.3e+18}, "fermi_level_above_the_conduction_band_bottom_eV": {"300 K": [0.01, 0.11, 0.33, null], "600 K": [-0.04, 0.08, 0.31, null], "900 K": [-0.05, 0.03, 0.27, null]}, "conductivity_mass_in_electron_masses": {"300 K": [0.13, 0.17, 0.28, null], "600 K": [0.17, 0.2, 0.29, null], "900 K": [0.22, 0.23, 0.31, null]}, "seebeck_mass_in_electron_masses": {"300 K": [0.12, 0.16, 0.33, null], "600 K": [0.16, 0.19, 0.35, null], "900 K": [0.23, 0.25, 0.4, null]}, "highest_power_factor_over_relaxation_time_1e10_W_per_m_K2_s": {"300 K": 2.4, "600 K": 13, "900 K": 36}, "doping_at_that_power_factor_per_cm3": {"300 K": 2e+20, "600 K": 4e+20, "900 K": 4e+20}, "seebeck_coefficient_at_that_power_factor_microvolt_per_K": {"300 K": -40, "600 K": -71, "900 K": -111}, "with_a_coefficient_of_at_least_100_microvolt_per_K": {"highest_power_factor_over_relaxation_time_1e10_W_per_m_K2_s": {"300 K": 1.5, "600 K": 7.3}, "doping_at_that_power_factor_per_cm3": {"300 K": 9e+18, "600 K": 7e+19}, "seebeck_coefficient_at_that_power_factor_microvolt_per_K": {"300 K": -100, "600 K": -101}}, "gap_of_these_bands_eV": 0.19}, "ground_state": {"method": "r²SCAN+rVV10", "program": "dft", "energy_above_hull_meV_per_atom": 17, "magnetic_order": "none"}, "notes_on_the_results": {"notes": ["The bands are r²SCAN's, corrected by a fit to HSE06's own levels at 40 k-points. Near the edges the fit misses a point that is left out of it by about 4 meV, on average.", "The bands have a gap of 0.19 eV, against a gap of 0.06 eV in r²SCAN with spin–orbit coupling.", "Within 0.3 eV of their bottom, the conduction bands have minima at Γ (one valley).", "The sums count the calculated bands' states within 1.2 eV of the band edges, with BoltzTraP2's limit on the Fermi function's argument (fd._FD_XMAX) set to 60. For the second set, our script finds the mean squared velocity at each energy in bins of 0.005 meV, on up to eight randomly shifted k-meshes.", "BoltzTraP2 interpolated the bands from 584 k-points that symmetry leaves distinct, and misses further points near the edges by about 1 meV. The crystal's lattice planes lie up to 9.7 Å apart, so each k-point near a band edge was put on a line of 16 across the zone, at right angles to those planes. As a check, the sums were repeated with lines of half as many, and with a Fourier series that is smoother from one line to the next, and on a coarser mesh of the interpolated bands, each time with other random shifts. That changes the given tables of Seebeck coefficients and conductivities by 2% or less, with a coefficient's size taken as at least 86 μV/K and at most 500.", "The undoped crystal's own electrons and holes change the coefficient by 10 μV/K or more up to 10¹⁸ per cm³ at 600 K and up to 10¹⁹ at 900 K, and the second set's often at heavier doping and lower temperature too. Those values hang on the gap, and on giving electrons and holes the same relaxation time.", "The undoped values hang on the gap, and the coefficient above all on the assumption that electrons and holes have the same relaxation time. At 900 K the two sets disagree even in its sign, so the bands alone don't settle it. At 300 K they hold only for a perfect crystal, since a real one's defects can outnumber so few carriers.", "A null Seebeck coefficient at one doping is where the Fermi level would lie over 0.5 eV beyond the gap, which wasn't calculated.", "The highest power factor is sought among the dopings of 10¹⁷ to 10²¹ per cm³ that give the coefficient the carriers' own sign, and leave the Fermi level within 0.5 eV of the gap. At 600 and 900 K it is still rising at one of those limits. At 300 and 600 K its coefficient is under 100 μV/K in size, so the carriers' own conduction of heat would leave a poor thermoelectric.", "The remaining notes are on the crystal's structure and ground state.", "The crystal lies 17 meV per atom above another structure of this formula, a measured one (COD 1537807) in space group Pnma, whose strongest bonds, judged by their lengths, form chains.", "In r²SCAN+rVV10, a gap as narrow as this crystal's is often half the real one, or less."]}, "run_times": {"this_property": ["r²SCAN single point, 2 runs (5 atoms): 5 s (100 k-points) and 6 s (392 k-points) on 4 vCPUs (AMD EPYC).", "r²SCAN single point with band energies, 3 runs (5 atoms, 200 k-points): from 5 s (bands at 3 k-points) to 8 s (bands at 104 k-points) on 4 vCPUs (AMD EPYC), summing to 18 s.", "r²SCAN+SOC single point with band energies, 5 runs (5 atoms, 147 k-points): from 9 s (bands at 48 k-points) to 13 s (bands at 165 k-points) on 16 vCPUs, summing to 56 s.", "r²SCAN+SOC single point with band energies, 4 runs (5 atoms, 147 k-points): from 12 s (bands at 3 k-points) to 14 s (bands at 8 k-points) on 4 vCPUs (AMD EPYC), summing to 51 s.", "Gaussian-process model of a hybrid's correction to the bands, 3 runs: 1 to 2 s each on 4 vCPUs (AMD EPYC), summing to 4 s.", "HSE06+SOC single point with band energies, 2 runs (5 atoms, 49 k-points, light settings): 62 s (bands at 14 k-points) and 72 s (bands at 18 k-points) on 16 vCPUs (AMD EPYC).", "BoltzTraP2, band interpolation and Boltzmann transport, 4 runs (5 atoms, 4 bands): from 23 s to 56 s (both of those: 584 irreducible k-points) on 4 vCPUs (Intel Xeon), summing to 2.6 min.", "BoltzTraP2, band interpolation and search for valleys (5 atoms, 4 bands, 94 irreducible k-points): 10 s on 4 vCPUs (Intel Xeon).", "Together these used 67 vCPU-minutes."]}}